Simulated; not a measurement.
{"formula": "Li2TiV3O8", "space_group": "R-3m", "property": "electric field gradients and quadrupole couplings", "method": {"name": "r²SCAN+U (U = 1.4 eV on Ti and 1 eV on V)", "program": "dft", "known_error": "In our tests on 74 crystals, none a known magnet or with a U, 83 quadrupole couplings lay typically 10% from the measured ones, but small ones can be far off, and in four salts with nearly degenerate d orbitals Fe's Mössbauer splittings were mostly 1.6 to 3 times too large."}, "notes": ["The gradients are for atoms at rest. Vzz is the tensor's principal value of largest size. A coupling is the size of eQVzz/h, for the isotope's tabulated quadrupole moment Q (Stone, IAEA, INDC(NDS)-0833, 2021). A site's number counts its element's sites in the structure's order.", "The gradients are those of the magnetic state, whose order, uneven filling of the orbitals or slight distortion can give a site a gradient or an asymmetry that the structure's symmetry forbids. Where it makes a site's atoms differ, the largest is given. An NQR line leaves out the hyperfine field of that order, which would split it.", "The remaining notes are on the crystal's structure and ground state.", "r²SCAN+U can choose the wrong magnetic order, or give one to a crystal that really has none."], "caution": "Some of these results are doubtful; see the notes after them.", "values": {"sites": {"Li": {"Vzz_1e21_V_per_m2": -0.02}, "Ti": {"Vzz_1e21_V_per_m2": -1.3, "asymmetry": 0.0, "isotope": "49Ti", "quadrupole_coupling_size_MHz": 7.74, "highest_NQR_line_MHz": 1.66}, "V": {"Vzz_1e21_V_per_m2": -7.37, "asymmetry": 0.78, "Vzz_axis": "at 72° to its shortest bond (to O)", "isotope": "51V", "quadrupole_coupling_size_MHz": 9.26, "highest_NQR_line_MHz": 1.86}, "O1": {"Vzz_1e21_V_per_m2": -3.69, "asymmetry": 0.0, "isotope": "17O", "quadrupole_coupling_size_MHz": 2.29, "highest_NQR_line_MHz": 0.686}, "O2": {"Vzz_1e21_V_per_m2": -1.44, "asymmetry": 0.33, "isotope": "17O", "quadrupole_coupling_size_MHz": 0.892, "highest_NQR_line_MHz": 0.262}}}, "structure": {"cell": {"a": 5.875, "c": 14.397}, "sites": [["Li", "6c", 0, 0, 0.3739], ["Ti", "3a", 0, 0, 0], ["V", "9d", 0.5, 0, 0.5], ["O", "6c", 0, 0, 0.2379], ["O", "18h", 0.1506, 0.8494, 0.0864]], "relaxed_in": "r²SCAN+U (U = 1.4 eV on Ti and 1 eV on V)", "starting_structure": "a calculated one from the Materials Project"}, "ground_state": {"method": "r²SCAN+U", "program": "dft", "energy_above_hull_meV_per_atom": 17, "magnetic_order": "ferromagnetic", "kind_of_order_is_decided_in_this_method": false}, "notes_on_the_results": {"notes": ["By Löwdin's projections, V's d orbitals hold 3.26 electrons, and dxy + dx²−y² − (dxz + dyz)/2 − dz² is −0.40, with z along the axis of Vzz. These counts move charge from anions to cations, so they compare only between sites with like neighbours, and to about 0.03 electron. A positive imbalance makes Vzz more positive, but uneven p orbitals, which aren't counted, often outweigh it.", "At Li, Ti, O1 and O2, a coarser mesh of k-points may change the gradient by up to a quarter, or by 0.04 × 10²¹ V/m² where it is small.", "At Li the asymmetry comes out as 0.00, and 7Li's coupling and highest NQR line as 0.024 and 0.012 MHz. Only Vzz is given as a value, and it shows only that the gradient is near zero, since in a metal so small a one may be mostly the k-mesh's noise.", "The remaining notes are on the crystal's structure and ground state.", "Another structure of this formula, one from the Materials Project in space group P4_32_12, lies 9 meV per atom below the crystal.", "The magnetic order is undecided, since the lowest states are too close to rank with confidence.", "The electrons with a U may settle in several states, and this is the lowest that a search found in this cell.", "The crystal comes out as a metal with its U, which suits insulators: a U favours moments, and an order of charges or orbitals that would open a gap can be missed."]}, "run_times": {"this_property": ["r²SCAN+U single point with electric field gradients, 2 runs (14 atoms, spin-polarised): 21 s (9×9×9 k-mesh) and 25 s (11×11×11 k-mesh) on 16 vCPUs (Intel Xeon).", "r²SCAN+U single point (14 atoms, 9×9×9 k-mesh, spin-polarised): 19 s on 16 vCPUs (AMD EPYC).", "Together these used 17 vCPU-minutes."]}}